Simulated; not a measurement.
{"formula": "Ti3PdO", "space_group": "Pm-3m", "property": "Bader charges", "method": {"name": "r²SCAN, with Bader's analysis of the density", "program": "our DFT code", "known_error": "In our tests on over 100 crystals, our DFT code's and VASP's mean charges of an element differed by 0.01 e in the median, and by about 0.3 e at most, in perchlorates, where our DFT code's match a calculation with all the electrons."}, "notes": ["A Bader charge is not an oxidation state: in a salt it's usually smaller, and in an alloy it also counts how the atoms share the space.", "Our own script averages the atoms' charges, and gives any maximum of the density on a bond between two like atoms of a non-metal or metalloid to those atoms.", "Electrons between the atoms, as in an electride, count as an atom's unless the density has a maximum there."], "caution": "The crystal's structure or ground state is in some doubt; see the notes after the results.", "structure": {"cell": {"a": 4.082}, "sites": [["Ti", "3c", 0, 0.5, 0.5], ["Pd", "1a", 0, 0, 0], ["O", "1b", 0.5, 0.5, 0.5]], "relaxed_in": "r²SCAN", "starting_structure": "a calculated one from the Alexandria database"}, "values": {"mean_charges_e": {"Ti": 1.28, "Pd": -2.25, "O": -1.57}, "mean_basin_volumes_Å3": {"Ti": 10.8, "Pd": 26.1, "O": 9.4}}, "ground_state": {"method": "r²SCAN", "program": "our DFT code", "energy_above_hull_meV_per_atom": 37, "magnetic_order": "ferromagnetic"}, "notes_on_the_results": {"notes": ["The remaining notes are on the crystal's structure and ground state.", "Another structure of this formula, one from the Materials Project in space group I4/mcm, lies 17 meV per atom below the crystal.", "DFT often gives a metal weak moments that the real one lacks, so this one's may not be real."]}, "run_times": {"this_property": ["Our DFT code, r²SCAN single point with Bader charges (5 atoms, 12×12×12 k-mesh, spin-polarised): 32 s on 4 vCPUs (Intel Xeon)."]}}